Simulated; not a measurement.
{"formula": "CaAuZnAl2", "space_group": "I4mm", "property": "optical response and colour of a metal", "method": {"name": "r²SCAN", "program": "dft", "known_error": "In our tests on 21 metals, its reflectance near 633 nm missed the measured one by 4 percentage points in the median, but by 19 to 28 in copper, TiN and AuAl₂, and in an earlier test by 38 in VN."}, "notes": ["The spectrum is that of independent particles, without local fields or spin–orbit coupling. The free electrons' damping isn't calculated, but taken as 0.1 eV. The transitions between bands are smeared by 0.1 eV, and their lifetimes, which would smooth peaks and dips, are left out.", "A reflectance is a flat surface's at normal incidence, and the colour is that of its mirror reflection in daylight. They and ε are means over polarisations. The film is free-standing and has that mean ε, and the sunlight is AM1.5G. The sphere is far smaller than the wavelength, and a value for a range is a mean over photon energy.", "r²SCAN puts the filled d bands of Au too high, so any transitions from them begin too low, in a true metal by some tenths of an eV.", "The lowest plasmon is taken as the first energy at which ε₁ rises through zero with an ε₂ under 2, or under 5 if that zero is sharp. The strongest peak of energy loss can lie far higher. Over 8 eV ε₁ often grazes zero, so the plasmon can be many eV wide, and another zero could have counted. Its energy hasn't been tested against measurement."], "structure": {"cell": {"a": 4.178, "c": 11.233}, "sites": [["Ca", "2a", 0, 0, 0], ["Au", "2a", 0, 0, 0.3818], ["Zn", "2a", 0, 0, 0.6106], ["Al", "4b", 0, 0.5, 0.246]], "relaxed_in": "r²SCAN", "starting_structure": "a calculated one from the Open Quantum Materials Database"}, "values": {"unscreened_plasma_energy_of_free_electrons_eV": 6.35, "least_unscreened_plasma_energy_over_polarisations_eV": 6.13, "polarisation_of_plasmon_and_onset": "none, as they are those of the mean ε", "lowest_plasmon_eV": 12.72, "interband_onset_eV": null, "reflectance_percent": {"450 nm": 58, "550 nm": 61, "633 nm": 60, "650 nm": 60}, "permittivity_at_633_nm": {"ε1": -5.7, "ε2": 18}, "interband_ε2": {"0.5 eV": 39, "0.75 eV": 21, "1 eV": 24, "1.25 eV": 25, "1.5 eV": 19, "2 eV": 18, "3 eV": 11, "5 eV": 4.9}, "plasmonic_quality_−ε1/ε2_at_633_nm": 0.32, "colour_CIELAB": {"L*": 82, "a*": 1, "b*": 2, "C*": 2}, "sunlight_absorbed_by_an_opaque_piece_percent": 33, "daylight_through_a_10_nm_film_percent": 26, "width_of_hyperbolic_range_eV": 0.0, "absorption_of_a_small_sphere_in_water_um2_per_um3": {"400 to 700 nm": 18, "700 to 1350 nm": 5.3}, "mean_interband_ε2_from_800_to_2500_nm": 23}, "ground_state": {"method": "r²SCAN", "program": "dft", "energy_above_hull_meV_per_atom": 7, "magnetic_order": "none"}, "notes_on_the_results": {"notes": ["The free electrons' plasma energy is 6.35 eV (6.5 across c and 6.1 along c). With the transitions between bands, the lowest plasmon lies at 12.72 eV, where the mean ε₁ rises through zero and ε₂, with the free electrons' part, is 0.77.", "The mean ε₂ of the transitions between bands is already over 1 at 0.3 eV, the lowest energy that is looked at, so no onset is given. A clear window, in which it stays under 1 just above the plasmon, is looked for only where the plasmon lies under 5 eV.", "At 633 nm, depending on the polarisation, it reflects 58% across c and 63% along c, a contrast of 4 points by the unrounded values.", "The absorption of a small sphere of it in water has no strong, clear peak between 0.5 and 5 eV, but rises to 116 μm² per μm³ by 5 eV. The sphere's plasmon needs ε₁ near −3.5 and a small ε₂."]}, "run_times": {"this_property": ["r²SCAN single point with independent-particle optics (5 atoms, 800 k-points, 400-point k-mesh for the optics, 59 bands, k·p interpolation between the k-points): 39 s on 4 vCPUs (AMD EPYC)."]}}